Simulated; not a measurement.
{"formula": "Ba2SrMoO6", "space_group": "Fm-3m", "property": "refractive index and optical absorption", "method": {"name": "r²SCAN by independent particles, moved to HSE06's gap, without excitons, local fields, phonons or spin–orbit coupling", "program": "dft", "known_error": "In our tests on 54 crystals with direct gaps over 1.2 eV, it missed the refractive index measured below the gap by 3% on average, while Abbe numbers were about a quarter too high, and absorption near the edge was often only half the measured."}, "notes": ["The onsets share the error of HSE06's gap. In our tests on 25 oxides of early transition metals to which it gave 2 to 4 eV, HSE06 missed the measured gap, mostly an edge of absorption, by 0.4 eV on average, and was usually too wide.", "The remaining notes are on the crystal's structure and ground state.", "The gap in r²SCAN is typically 20 to 30% too narrow, by our tests."], "structure": {"cell": {"a": 8.596}, "sites": [["Ba", "8c", 0.25, 0.25, 0.25], ["Sr", "4a", 0, 0, 0], ["Mo", "4b", 0.5, 0.5, 0.5], ["O", "24e", 0.277, 0, 0]], "relaxed_in": "r²SCAN", "starting_structure": "a calculated one from the Open Quantum Materials Database"}, "values": {"refractive_index_at_long_wavelengths": 2.11, "electronic_permittivity": 4.43, "refractive_index_at_589_nm": 2.18, "abbe_number": 19, "onset_of_direct_absorption_at_1_per_μm_eV": 3.85, "onset_above_band_gap_eV": 0.39, "onset_of_direct_absorption_at_10_per_μm_eV": 4.13, "direct_absorption_at_589_nm_per_μm": 0, "efficiency_of_an_ideal_solar_cell_0.5_μm_thick_by_direct_absorption_percent": 0.3}, "ground_state": {"method": "r²SCAN", "program": "dft", "energy_above_hull_meV_per_atom": 24, "magnetic_order": "none"}, "notes_on_the_results": {"notes": ["Every transition is moved up by 0.95 eV, which makes the least direct gap 3.51 eV, as in HSE06. The band gap in HSE06 is 3.47 eV, and without phonons nothing is absorbed between the two.", "The transition across r²SCAN's least direct gap, at X, is forbidden or nearly so: its Kane energy 2|p|²/m is under 0.01 eV. The first transition at that point whose mean Kane energy is 1 eV or more lies 1.91 eV higher.", "Direct absorption that is under 1 per μm, but can still matter in a thick piece, begins at the least direct gap of 3.51 eV.", "Up to 11 eV, the mean ε₂, smoothed by 0.1 eV, has peaks of 8.7 at 5.1 eV, 5.5 at 8.2 eV and 5.8 at 9.1 eV.", "The remaining notes are on the crystal's structure and ground state.", "The crystal lies 24 meV per atom above another structure of this formula, one from Alexandria in space group P2_1/c."]}, "run_times": {"this_property": ["HSE06 single point (10 atoms, 4×4×4 k-mesh): 8 s on 16 vCPUs (AMD EPYC).", "r²SCAN single point with independent-particle optics (10 atoms, 5×5×5 k-mesh, 94 bands, k·p interpolation between the k-points): 23 s on 4 vCPUs (AMD EPYC).", "r²SCAN single point with independent-particle optics (10 atoms, 5×5×5 k-mesh, 1 k-point for the optics, 38 empty bands): 8 s on 4 vCPUs (AMD EPYC).", "Together these used 4.2 vCPU-minutes."]}}